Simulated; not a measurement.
{"formula": "SrCa7Mn7TiO21", "space_group": "P1", "property": "magnetic ground state among collinear orders", "method": {"name": "r²SCAN+U (U = 1.7 eV on Mn and 1.4 eV on Ti)", "program": "dft", "known_error": "On oxides and halides with a U in our tests, it told rightly whether a magnet has a net moment or is an antiferromagnet in 158 of 184, missed measured ordered moments by 0.3 μB on average, and gave an order to 10 of 11 that really have none. Its competing phases and elements may have used any of our builds. Put on one zero, their energies agreed within 0.13 meV per atom in nine of ten, but about one magnetic run in fifty ended in another state."}, "notes": ["The moments are spins alone, and a site's is that within a sphere whose radius is about 0.4 of its atom's shortest bond.", "A label such as Mn1 counts that element's sites, in the structure's order.", "The polarisation is averaged over about 0.1 eV."], "caution": "Some of these results are doubtful; see the notes after them.", "structure": {"cell": {"a": 7.605, "b": 7.645, "c": 7.656, "alpha": 90.49, "beta": 90.05, "gamma": 90.22}, "sites": [["Sr", "1a", -0.0032, -0.0049, 0.0039], ["Ca", "1a", 0.001, 0.5183, 0.0517], ["Ca", "1a", 0.5085, 0.5534, 0.5128], ["Ca", "1a", 0.5172, 0.5263, 0.0478], ["Ca", "1a", 0.5157, 0.0075, 0.4844], ["Ca", "1a", 0.5069, 0, 0.9949], ["Ca", "1a", 0.9731, 0.5156, 0.5012], ["Ca", "1a", 0.9965, 0.9735, 0.5066], ["Mn", "1a", 0.2517, 0.7377, 0.7557], ["Mn", "1a", 0.2584, 0.2687, 0.2554], ["Mn", "1a", 0.258, 0.7729, 0.2652], ["Mn", "1a", 0.752, 0.7541, 0.2628], ["Mn", "1a", 0.7537, 0.2384, 0.7508], ["Mn", "1a", 0.7549, 0.2597, 0.2609], ["Mn", "1a", 0.7515, 0.7475, 0.7631], ["Ti", "1a", 0.2516, 0.2815, 0.7663], ["O", "1a", 0.0083, 0.3036, 0.2731], ["O", "1a", 0.0021, 0.7571, 0.7277], ["O", "1a", 0.0531, 0.1606, 0.7286], ["O", "1a", 0.2103, 0.0236, 0.2603], ["O", "1a", 0.2259, 0.7565, 0.0079], ["O", "1a", 0.2406, 0.4845, 0.652], ["O", "1a", 0.2526, 0.3288, 0.9953], ["O", "1a", 0.2878, 0.8094, 0.5162], ["O", "1a", 0.3021, 0.5219, 0.2822], ["O", "1a", 0.4554, 0.1699, 0.7284], ["O", "1a", 0.5006, 0.7246, 0.7964], ["O", "1a", 0.508, 0.209, 0.2479], ["O", "1a", 0.5088, 0.8108, 0.2283], ["O", "1a", 0.713, 0.508, 0.2937], ["O", "1a", 0.7264, 0.7909, 0.5103], ["O", "1a", 0.7404, 0.9899, 0.8039], ["O", "1a", 0.7646, 0.2749, 0.0049], ["O", "1a", 0.7536, 0.4887, 0.7137], ["O", "1a", 0.764, 0.1904, 0.499], ["O", "1a", 0.7811, 0.725, 0.0147], ["O", "1a", 1.004, 0.7388, 0.2902]], "relaxed_in": "r²SCAN+U (U = 1.7 eV on Mn and 1.4 eV on Ti)", "starting_structure": "a calculated one from the Materials Project"}, "values": {"magnetic_order": "ferrimagnetic", "kind_of_order_is_decided_in_this_method": false, "net_moment_μB_per_formula_unit": 19.0, "magnetisation_T": 0.5, "site_moments_μB": {"Mn1": 3.37, "Mn2": 3.31, "Mn3": 3.05, "Mn4": 3.23, "Mn5": 3.38, "Mn6": -3.09, "Mn7": 2.92, "Ti": 0.04, "O3": 0.03, "O6": 0.05, "O7": 0.05, "O10": 0.03}, "spin_polarisation_at_fermi_level_percent": 100, "whole_band_gap_of_the_insulating_spin_eV": 1.77, "list_of_orders": [{"order": "parallel spins", "energy_meV_per_magnetic_atom": 0}, {"order": "the ground state's order (spins opposed in all of the Mn4–Mn6 pairs at 3.73 Å, all of the Mn5–Mn6 pairs at 3.75 Å, none of the Mn3–Mn4 pairs at 3.77 Å, none of the Mn5–Mn7 pairs at 3.78 Å and all of the Mn2–Mn6 pairs at 3.78 Å)", "energy_meV_per_magnetic_atom": 0.3}, {"order": "spins opposed in all of the Mn4–Mn6 pairs at 3.73 Å, none of the Mn5–Mn6 pairs at 3.75 Å, none of the Mn3–Mn4 pairs at 3.77 Å, all of the Mn5–Mn7 pairs at 3.78 Å and all of the Mn2–Mn6 pairs at 3.78 Å", "energy_meV_per_magnetic_atom": 3.6}, {"order": "spins opposed in all of the Mn4–Mn6 pairs at 3.73 Å, all of the Mn5–Mn6 pairs at 3.75 Å, all of the Mn3–Mn4 pairs at 3.77 Å, all of the Mn5–Mn7 pairs at 3.78 Å and all of the Mn2–Mn6 pairs at 3.78 Å", "energy_meV_per_magnetic_atom": 74}]}, "ground_state": {"method": "r²SCAN+U", "program": "dft", "energy_above_hull_meV_per_atom": 97}, "notes_on_the_results": {"notes": ["By their coarse meshes of k-points, the list's energies can be several meV off.", "The magnetic order is undecided, since the lowest states are too close to rank with confidence. One of them has a net moment of 11.0 μB per formula unit, and the values are for another. Spins are opposed in all of the Mn5–Mn6 pairs at 3.76 Å and in none of the Mn3–Mn4 pairs at 3.76 Å. The pairs that O bridges at over 140° are Mn–O–Mn at 3.76 to 3.91 Å (151 to 168°), 1/3 opposed; and Mn–O–Mn at 3.85 Å (158 to 164°), all parallel.", "This is the lowest state found from 52 collinear starts. The list's distances and energies, per Mn, are from rougher runs with fewer k-points, on the structure relaxed from parallel spins. With the two compared states relaxed and with the full k-points, this state lies 11.6 meV per Mn below parallel spins. The list leaves out further states, from +5.7 up.", "This order ends lower than in the list, after a relaxation that shifts atoms by up to 0.15 Å.", "The electrons with a U may settle in several states, and this is the lowest that a search found in this cell.", "It is a half-metal, with its gap in the minority spin.", "The crystal comes out as a metal with its U, which suits insulators: a U favours moments, and an order of charges or orbitals that would open a gap can be missed."]}}